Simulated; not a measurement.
{"formula": "ZnP2", "space_group": "P2_1/c", "property": "band gap's change with temperature", "method": {"name": "the non-adiabatic theory of Allen, Heine and Cardona, with r²SCAN's electrons and harmonic phonons from displaced atoms in a supercell, and a learned potential's thermal expansion", "program": "VASP 6.6.1, with our DFT code for the Born charges, the electronic permittivity and the expansion's effect on the gap; UPET 0.3.1 for the learned potentials; phonopy 4.13.0 to test the phonons; and our own scripts for the force constants, the longest polar waves, Fröhlich's estimate and the expansion", "known_error": "In our tests on tetrahedral group IV, III–V and II–VI semiconductors, 12 slopes near 300 K were typically 12% off measurement, mostly too gentle, and 15 zero-point shifts 40% off (most against the values in Miglio et al., arXiv:2011.12765), mostly too large in size, but other crystals may err far more: in LiH the method missed nearly all of the gap's measured fall from 0 to 300 K."}, "notes": ["Each shift, and each change of the cell, is from the static crystal, whose atoms are at rest. A band edge's shift is positive upward in energy. The edges' wave vectors are the ground state's, and a real or warm crystal may order its valleys otherwise. Excitons, spin–orbit coupling and the phonons' anharmonicity are left out.", "The thermal expansion is by the quasi-harmonic approximation to first order, in the learned potential PET-OMAD, on a structure that the potential relaxed and DFT didn't. Its strains are put on the cell that is given, and DFT gives their effect on the gap.", "Such potentials' expansions are typically 10 to 20% off measurement, and sometimes far more, and they often err on which axis expands more.", "The phonons were calculated in one supercell, of 48 atoms and with one wave vector for its electrons, and interpolated to a mesh of 8×10×10, with a correction for longer polar waves.", "Fröhlich's binding, αħω, is what the field of the polar phonons alone would give a carrier at its band edge, and is only for comparison. Its mass is the square of the mean of √m over directions and over the edge's bands, a polar phonon's energy from the edge.", "The gap at 300 K is the ground state's gap plus the shift, so it has that gap's error."], "structure": {"cell": {"a": 8.811, "b": 7.264, "c": 7.534, "beta": 102.35}, "sites": [["Zn", "4e", 0.082, 0.2472, 0.3945], ["Zn", "4e", 0.3923, 0.5962, 0.2244], ["P", "4e", 0.0766, 0.7439, 0.8949], ["P", "4e", 0.2351, 0.5191, 0.4401], ["P", "4e", 0.242, 0.5157, 0.9283], ["P", "4e", 0.3756, 0.573, 0.7166]], "relaxed_in": "r²SCAN", "starting_structure": "a calculated one from the Materials Project"}, "values": {"slope_at_300_K_meV_per_K": -0.27, "zero_point_shift_meV": -64, "shift_at_300_K_meV": -114, "change_from_0_to_300_K_meV": -50, "band_gap_at_300_K_in_r²SCAN_eV": 0.85, "by_vibrations_at_a_fixed_lattice": {"slope_at_300_K_meV_per_K": -0.27, "zero_point_shift_meV": -63, "shift_at_300_K_meV": -113}, "by_thermal_expansion": {"slope_at_300_K_meV_per_K": 0.0, "zero_point_shift_meV": -1, "shift_at_300_K_meV": -1}, "valence_edge_at_a_fixed_lattice": {"at": "Γ", "slope_at_300_K_meV_per_K": 0.11, "zero_point_shift_meV": 26, "shift_at_300_K_meV": 46}, "conduction_edge_at_a_fixed_lattice": {"at": "Γ", "slope_at_300_K_meV_per_K": -0.16, "zero_point_shift_meV": -37, "shift_at_300_K_meV": -66}, "frohlich_coupling": {"hole": 0.21, "electron": 0.16}, "frohlich_binding_meV": {"hole": 7, "electron": 5}, "frohlich_mass_m_e": {"hole": 0.67, "electron": 0.37}, "mean_electronic_permittivity": 9.1, "mean_static_permittivity": 10.1, "mean_polar_phonon_meV": 30, "mean_phonon_meV": 33, "rms_displacement_along_one_axis_pm": {"P": {"0 K": 4.7, "300 K": 7.9}, "Zn": {"0 K": 4.5, "300 K": 9.0}}, "volume_change_in_a_learned_potential_percent": {"0 K": 0.62, "300 K": 0.98}, "axes_change_at_300_K_in_a_learned_potential_percent": {"a": 0.42, "b": 0.35, "c": 0.21}}, "measured": ["The measured band gap is 1.6 eV, a direct gap, at an unstated temperature, from exciton absorption spectra, taken here to be of the form with space group P2_1/c (quoted by Yeshchenko et al., arXiv:cond-mat/0103388, 2001).", "A measured gap includes the effects of vibrations and of spin–orbit coupling, which usually narrow it, and an optical one is lower again by the exciton's binding. Where the gap is indirect, a value that isn't said to be direct or indirect may be the lowest direct gap.", "Measured: band gap 1.6 eV (black modification (type 2), single crystal, 2 K, from D exciton series, E perpendicular to c).", "Measured: band gap 1.6 eV (beta, monoclinic, exciton optical spectroscopy).", "Measured: static permittivity 9.3 (along c).", "Measured: static permittivity 10.1 (along b).", "Measured: static permittivity 9.1 (along a)."], "ground_state": {"method": "r²SCAN", "program": "our DFT code", "energy_above_hull_meV_per_atom": 0, "band_gap_eV": 0.97, "magnetic_order": "none"}, "notes_on_the_results": {"notes": ["A second learned potential, PET-MAD, gives its own expansion, likewise of a structure that it relaxed, which moves the gap by −2 meV at 0 K and −4 meV at 300 K, with a slope of −0.012 meV/K.", "Halving that mesh moves the shifts at 0 and 300 K by 6 and 3 meV, and the slope by 0.01 meV/K.", "In VASP's runs for the vibrations, the gap between the wave vectors of the ground state's edges is 0.98 eV before any shift.", "The remaining notes are on the crystal's structure and ground state.", "At its size, the gap in r²SCAN is typically 20 to 40% too narrow, by our tests, and can be under half the real one."]}, "run_times": {"this_property": ["Our DFT code, r²SCAN single point, 8 runs (24 atoms): from 5 s (54 k-points) to 18 s (90 k-points) on 16 vCPUs, summing to 95 s.", "Our DFT code, r²SCAN DFPT permittivity and Born charges with their ground state (24 atoms, 54 k-points, 360-point k-mesh for the field's response in a reduced basis): 8.3 min on 16 vCPUs (AMD EPYC).", "The learned potential PET-OMAD, relaxation, and quasi-harmonic phonons in supercells (24-atom unit cell): 2.2 min on 16 vCPUs (AMD EPYC).", "Our DFT code, r²SCAN single point with band energies, 8 runs (24 atoms): from 9 s to 22 s (both of those: 48 k-points, bands at 32 k-points) on 16 vCPUs, summing to 1.8 min.", "Our DFT code, r²SCAN single point with band energies (24 atoms, 54 k-points, bands at 17 k-points): 38 s on 4 vCPUs (Intel Xeon 6975P-C).", "The learned potential PET-MAD, relaxation, and quasi-harmonic phonons in supercells (24-atom unit cell): 3.4 min on 16 vCPUs (AMD EPYC)."]}}